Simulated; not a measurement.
{"film": "amorphous In–Ga–Zn oxide (In:Ga:Zn = 3:2:1)", "defect": "one added H", "method": "Plane-wave PAW DFT in VASP 6.6.1, with the potentials In_d, Ga_d_GW, Zn, O and H, at 450 eV, in a periodic amorphous cell of about 72 metal atoms, made self-consistent at the one k-point (¼, ¼, ¼). Each run begins with a rough one in PBEsol, which in a charged cell gives a BRMIX warning, as it starts from neutral atoms. Every run is a single point at a structure that r²SCAN relaxed in our DFT code, in a cell that a learned potential had quenched. A defect's structure is a minimum from a search about one site. It needn't be the lowest there, nor its charge the stable one. The cell has one defect for about 100 O, and a uniform background cancels any charge. Its O are matched to the perfect film's by the least movement, which also names any vacant site, and a distance from the defect is from the nearest of that site and its H. The O K edge is the absorption of X-rays by one O's 1s electron, in the dipole approximation, as the mean of three polarisations. The cell is made self-consistent, without spin, with a whole 1s electron or half of one taken from that O and from the cell, in the meta-GGA r²SCAN or LAK. With that density held, the empty levels are found at four special k-points. A line's energy is its level, plus the cost in total energy of the whole hole in the same functional, plus one constant for each method, which puts crystalline ZnO's highest peak at 537.6 eV, the median of seven published spectra, which span 1.1 eV. Lines are Gaussians, 1 eV wide at half height, and there are no vibrations or excitations of a second electron. Everything is for 528 to 548 eV. The edge is where the cross-section first reaches 0.25 Mb, the mean energy is weighted by it, and a peak is a maximum that stands out by 3% of the highest. An initial-state shift is the depth of r²SCAN's 1s level with no hole, less the mean in the perfect cell. For that, the levels of the half of the atoms that lie furthest from the defect are aligned with the perfect cell's. The O is the hydroxyl's, or at a vacancy the one within 4 Å whose level the vacancy changes most, up or down. It's compared with the O at the same site of the perfect film. A film's spectrum would be the mean over all its O. The initial-state shifts aren't corrected for the charged defect's periodic images or background. In, Ga and Zn count as bonded to O within 2.65, 2.35 and 2.5 Å, and to H within 2.45, 2.2 and 2.25, and H to O within 1.3.", "film's_making": "The film is modelled by 8 cubic, periodic and stoichiometric cells of 174 atoms, with no surface and no hydrogen of their own. A learned potential cooled each from a melt, at 10 K/ps from 1,900 to 700 K, at no pressure. r²SCAN relaxed the cells to zero pressure, though a cube keeps a shear stress of about 1 GPa, and aged them: it put a vacancy (neutral, and +2) or a proton at each O, or a hydride beside each metal atom, relaxed, undid that and relaxed again, and kept any form that was over 0.04 eV lower with no O–O or metal–metal bond. A wider search can still find lower ones. A sputtered or ALD film isn't made so, and its structure may differ.", "known_errors": "At three sites in r²SCAN with a whole hole, a 3×3×3 mesh in place of the four k-points changed the cross-section by 1% on average, and moved the edge and peaks by at most 0.1 eV, though a faint peak can come or go. No larger cell was tried, and no second code has repeated a spectrum.", "lab_check": "Six measured peaks of crystalline β-Ga₂O₃, In₂O₃ and Mg(OH)₂ were compared with our nearest ones. On the scale that we had fixed beforehand, from the highest peaks of ZnO and MgO, r²SCAN's with a whole hole were 1.0 eV off on average, or 30% of the peaks' spacing, which misses our bar of 15%. That matched different peaks of MgO, so after seeing the spectra we set the scale here on ZnO alone. On it the miss is 0.5 eV (15%) with a whole hole in either functional, which is no fresh test. Half a hole does as well on the oxides, but gives no separate first peak in the hydroxide. The heights weren't checked, and we found no measured spectrum of a film like these or of a defect.", "series": "O K edges: added H atoms in amorphous In–Ga–Zn oxide (In:Ga:Zn = 3:2:1)", "cell": {"name": "cell 2, site 170", "atoms_with_no_defect": "In36 Ga24 Zn12 O102", "side_Å": 13.08, "film's_density_g/cm³": 6.15}, "charge": "+1", "hydrogen_is": "a hydroxyl", "atoms_within_4_Å_of_the_defect_or_described_below,_by_their_numbers_in_this_cell,_xyz_in_Å": "H 174: 0.00 0.00 0.00; O 130: 0.82 0.53 -0.05; O 146: -1.78 -0.55 -0.61; Ga 45: 1.25 0.83 -1.87; Ga 54: -1.96 1.09 -1.50; In 21: 1.75 0.94 1.91; O 160: -0.37 1.68 -2.28; O 144: -1.82 -0.35 2.32; O 170: -2.03 2.22 -0.03; Ga 51: -2.98 -0.54 0.84; O 77: -0.03 2.18 2.30; O 120: 1.40 -0.94 2.84; Ga 38: -2.02 -1.88 -1.95; O 72: 1.73 -0.49 -2.99; In 5: -0.44 -1.98 2.85; In 28: -0.53 3.41 0.60; O 143: -0.81 -3.11 -1.41; Ga 49: -1.53 1.33 3.04; O 141: 2.72 1.93 -1.63; O 89: 0.45 -3.40 1.57; O 136: 3.56 0.05 1.34; O 140: -1.58 -1.00 -3.48", "O": "atom 130", "is": "a hydroxyl's O", "neighbours_(and_how_many_O_each_metal_has)": "Ga at 1.90 Å (4 O), In at 2.21 Å (6 O); H at 0.976 Å", "from_the_defect_Å": 0.98, "in_the_perfect_film": "Ga at 1.88 Å (4 O), In at 2.14 Å (6 O), In at 2.23 Å (5 O), Ga at 2.24 Å (5 O)", "moved_from_there_Å": 1.01, "initial-state_shift_in_r²SCAN_eV": 0.77, "of_which_the_change_from_the_perfect_film_eV": 0.95, "absorption_in_the_perfect_film": {"cross-section_in_Mb_at_every_0.5_eV_from_528_eV": {"r²SCAN, whole hole": "0.00 0.00 0.00 0.00 0.00 0.01 0.03 0.08 0.18 0.35 0.68 1.15 1.35 1.14 0.70 0.48 0.53 0.61 0.63 0.60 0.62 0.72 0.80 0.79 0.71 0.65 0.59 0.51 0.45 0.42 0.41 0.40 0.38 0.39 0.38 0.39 0.42 0.43 0.41 0.37 0.33", "r²SCAN, half a hole": "0.00 0.00 0.00 0.00 0.01 0.03 0.06 0.11 0.17 0.30 0.59 1.03 1.32 1.24 0.85 0.64 0.65 0.70 0.72 0.71 0.73 0.80 0.90 0.95 0.92 0.84 0.74 0.64 0.57 0.54 0.53 0.50 0.49 0.47 0.47 0.50 0.51 0.49 0.45 0.41 0.38", "LAK, whole hole": "0.00 0.00 0.00 0.00 0.00 0.01 0.03 0.10 0.22 0.41 0.77 1.15 1.23 1.01 0.67 0.50 0.55 0.59 0.59 0.56 0.58 0.67 0.75 0.74 0.67 0.62 0.57 0.50 0.46 0.43 0.42 0.40 0.38 0.39 0.38 0.39 0.43 0.43 0.39 0.34 0.31"}, "peaks_in_eV_(and_Mb)": {"r²SCAN, whole hole": "533.9 (1.35), 539.2 (0.80), 546.4 (0.43)", "r²SCAN, half a hole": "534.1 (1.34), 539.5 (0.95), 545.8 (0.51)", "LAK, whole hole": "533.8 (1.24), 539.2 (0.76), 546.2 (0.44)"}, "edge_eV": {"r²SCAN, whole hole": 532.24, "r²SCAN, half a hole": 532.36, "LAK, whole hole": 532.11}, "mean_energy_eV": {"r²SCAN, whole hole": 538.81, "r²SCAN, half a hole": 539.09, "LAK, whole hole": 538.78}}, "absorption_with_the_defect": {"cross-section_in_Mb_at_every_0.5_eV_from_528_eV": {"r²SCAN, whole hole": "0.00 0.00 0.00 0.00 0.00 0.00 0.00 0.00 0.00 0.02 0.06 0.14 0.26 0.45 0.72 1.03 1.35 1.50 1.27 1.04 1.07 1.17 1.04 0.83 0.72 0.65 0.58 0.53 0.50 0.47 0.43 0.35 0.30 0.32 0.30 0.28 0.30 0.35 0.36 0.37 0.40", "r²SCAN, half a hole": "0.00 0.00 0.00 0.00 0.00 0.00 0.00 0.00 0.02 0.04 0.09 0.14 0.21 0.30 0.42 0.61 0.78 0.89 0.96 0.98 1.11 1.29 1.36 1.28 1.15 1.04 0.97 0.87 0.75 0.68 0.56 0.44 0.44 0.44 0.39 0.37 0.39 0.40 0.41 0.42 0.45", "LAK, whole hole": "0.00 0.00 0.00 0.00 0.00 0.00 0.00 0.00 0.00 0.02 0.06 0.14 0.27 0.47 0.74 1.05 1.37 1.53 1.28 1.03 1.04 1.07 0.93 0.74 0.67 0.64 0.58 0.52 0.49 0.46 0.44 0.39 0.32 0.31 0.30 0.27 0.29 0.33 0.35 0.36 0.38"}, "peaks_in_eV_(and_Mb)": {"r²SCAN, whole hole": "536.4 (1.50), 538.5 (1.17)", "r²SCAN, half a hole": "538.9 (1.36)", "LAK, whole hole": "536.4 (1.53), 538.3 (1.07)"}, "edge_eV": {"r²SCAN, whole hole": 533.95, "r²SCAN, half a hole": 534.26, "LAK, whole hole": 533.93}, "mean_energy_eV": {"r²SCAN, whole hole": 539.31, "r²SCAN, half a hole": 540.12, "LAK, whole hole": 539.27}}, "change_from_the_perfect_film_eV": {"edge": {"r²SCAN, whole hole": 1.71, "r²SCAN, half a hole": 1.9, "LAK, whole hole": 1.82}, "mean energy": {"r²SCAN, whole hole": 0.5, "r²SCAN, half a hole": 1.03, "LAK, whole hole": 0.49}}, "run_times": ["r²SCAN ground state, with core levels and field gradients, in VASP, 2 runs (174 to 175 atoms): 671 to 683 s each on 16 vCPUs (AMD EPYC, Intel Xeon).", "r²SCAN single point with a core hole, and its absorption at that density, in VASP, 2 runs (174 to 175 atoms): 2,752 to 4,630 s each on 16 vCPUs (AMD EPYC).", "r²SCAN single point with half a core hole, and its absorption at that density, in VASP, 2 runs (174 to 175 atoms): 2,695 to 3,001 s each on 16 vCPUs (AMD EPYC).", "LAK single point with a core hole, and its absorption at that density, in VASP, 2 runs (174 to 175 atoms): 2,229 to 2,291 s each on 16 vCPUs (AMD EPYC, Intel Xeon).", "LAK ground state, with core levels and field gradients, in VASP, 2 runs (174 to 175 atoms): 738 to 831 s each on 16 vCPUs (AMD EPYC)."]}